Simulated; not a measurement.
{"formula": "HfTaZn4", "space_group": "F-43m", "property": "orbital make-up of the electronic states", "method": {"name": "r²SCAN, with Löwdin's projections of the states", "program": "our DFT code", "known_error": "In our tests on 61 crystals, our DFT code and VASP agreed within 0.05 eV on a centre and 1 point on a share nine times in ten, but another choice of orbitals often changes a share by 10 to 60% of itself, and typically moves a centre by 0.1 eV, or by 0.3 for an early metal's d and 0.7 for a metal's p."}, "notes": ["Our DFT code projects the states on free atoms' orbitals, made orthogonal by Löwdin's method, and our own script averages over energy, so counts and shares are approximate.", "A shell's centre is the mean energy of the middle 80% of its filled states, over all its element's atoms, and its marks are the means around their 10% and 90% points. Its count includes its share of the bonds, so a formally empty shell has one too.", "In our tests against measurement (in arXiv:1505.05245 and arXiv:2007.11150), r²SCAN put the d states of Zn and Cd 1.6 to 3.2 eV too high.", "Energies are from the Fermi level, and states are counted down to −17 eV. A shell may have gaps between its marks, so its centre is a mean and needn't be a level. Weight in a distant band can pull a mark far out, and the centre too.", "Densities of states are of both spins, and are converged to about 5%, except beside narrow peaks and in dips. Those at the Fermi level are averaged over about 0.1 eV, so beside a steep edge they take in its tail.", "The rest of the states lies in shells that aren't named, such as most elements' outer s, or in no orbital, as between the atoms. Most metals' empty p shells aren't projected on, so their neighbours' counts and shares take in part of that weight.", "These states are calculated without spin–orbit coupling, which would split Hf 5d and Ta 5d.", "The remaining notes are on the crystal's structure and ground state.", "The magnetic orders were compared without spin–orbit coupling, which is strong on Ta, and can change which is lowest.", "r²SCAN can give a metal moments that are too large, or that the real one lacks, and can choose the wrong order."], "caution": "The crystal's structure or ground state is in some doubt; see the notes after the results.", "values": {"filled_shells": {"Hf 5d": {"electrons_per_atom": 3.7, "centre_eV": -1.91, "lower_mark_eV": -6.2, "upper_mark_eV": -0.4}, "Ta 5d": {"electrons_per_atom": 4.5, "centre_eV": -1.6, "lower_mark_eV": -5.2, "upper_mark_eV": -0.3}, "Zn 3d": {"electrons_per_atom": 9.9, "centre_eV": -7.48, "lower_mark_eV": -8.2, "upper_mark_eV": -6.9}}, "states_at_the_fermi_level_per_eV_per_atom": 0.52, "mean_states_per_eV_per_atom_in_ranges_from_the_fermi_level": {"−1.5 to 0 eV": 0.67, "−0.3 to 0 eV": 0.48, "0 to 0.3 eV": 0.5, "0 to 1.5 eV": 0.33}, "shares_at_the_fermi_level_percent": {"Ta 5d": 43, "Hf 5d": 27, "Zn 3d": 2, "the rest": 28}, "states_at_the_fermi_level_per_eV_per_atom_of_its_element": {"Hf 5d": 0.85, "Ta 5d": 1.33, "Zn 3d": 0.016}}, "structure": {"cell": {"a": 7.164}, "sites": [["Hf", "4a", 0, 0, 0], ["Ta", "4c", 0.25, 0.25, 0.25], ["Zn", "16e", 0.6246, 0.6246, 0.6246]], "relaxed_in": "r²SCAN", "starting_structure": "a calculated one from the Alexandria database"}, "ground_state": {"method": "r²SCAN", "program": "our DFT code", "energy_above_hull_meV_per_atom": 30, "magnetic_order": "antiferromagnetic"}, "notes_on_the_results": {"notes": ["Within 1.5 eV of the Fermi level the density of states, per eV and atom and averaged over about 0.1 eV, is highest (0.91) at −0.95 eV. It stays above half of that from −1.43 to −0.18 eV. Within 1.5 eV of the Fermi level it is lowest (0.054) at +1.40 eV.", "The remaining notes are on the crystal's structure and ground state.", "In its magnetic order, a distortion strains the crystal by up to 0.7% and shifts atoms by up to 0.02 Å, which is averaged out in the structure that is given."]}, "run_times": {"this_property": ["Our DFT code, r²SCAN single point with density of states (12 atoms, 8×8×8 k-mesh, 15×15×15 k-mesh for the density of states, spin-polarised): 85 s on 16 vCPUs (AMD EPYC)."]}}